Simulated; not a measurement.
{"formula": "Gd2PtAl6Si4", "space_group": "R-3m", "property": "magnetic moments under pressure", "method": {"name": "r²SCAN, from cells of slightly less and more volume with the shape and atoms relaxed, at 0 K", "program": "dft", "known_error": "In our tests of r²SCAN on three strongly magnetic metals, the net moment's fall with pressure was within 12% of the measured one in two of them, but three times too small in YFe₂, and in 29 crystals whose d ln m/d ln V was 1 or more, another meta-GGA found no magnetic order in half, and typically differed by a factor of two in the rest."}, "notes": ["The values leave out spin–orbit coupling.", "The remaining notes are on the crystal's structure and ground state.", "r²SCAN can choose the wrong magnetic order in a metal."], "caution": "The crystal's structure or ground state is in some doubt; see the notes after the results.", "structure": {"cell": {"a": 4.154, "c": 51.229}, "sites": [["Gd", "6c", 0, 0, 0.4334], ["Pt", "3a", 0, 0, 0], ["Al", "6c", 0, 0, 0.0493], ["Al", "6c", 0, 0, 0.1848], ["Al", "6c", 0, 0, 0.3183], ["Si", "6c", 0, 0, 0.1353], ["Si", "6c", 0, 0, 0.2668]], "relaxed_in": "r²SCAN", "starting_structure": "a measured one from the Crystallography Open Database"}, "values": {"log_moment_slope_with_log_volume": 0.04, "hydrostatic_bulk_modulus_GPa": 90.8}, "ground_state": {"method": "r²SCAN", "program": "dft", "energy_above_hull_meV_per_atom": 0, "magnetic_order": "ferromagnetic", "kind_of_order_is_decided_in_this_method": false}, "notes_on_the_results": {"notes": ["With 2% less and more volume (steps of 0.02 in ln V), and the shape and atoms relaxed, in the same magnetic order, the pressure changes by +1.89 and −1.74 GPa, which is a bulk modulus of 90.8 GPa. Each 1% of volume changes a by 0.31% and c by 0.38%.", "The integral of the spin density's size, which is 1.14 μB per atom, changes by −0.09% when squeezed and by +0.09% when stretched, so d ln m/d ln V is 0.04. The net moment changes by −0.006 and +0.009 μB per formula unit.", "The remaining notes are on the crystal's structure and ground state.", "The magnetic order is undecided, since the lowest states are too close to rank with confidence.", "A further run with spin–orbit coupling ended with markedly other moments than the ground state's, which may or may not be the coupling's doing."]}, "run_times": {"this_property": ["r²SCAN relaxation in a fixed cell, 5 runs (13 atoms, 361 k-points, spin-polarised): from 21 s (2 steps) to 28 s (4 steps) on 16 vCPUs (AMD EPYC), summing to 2.0 min."]}}